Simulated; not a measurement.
{"formula": "NaLiNpF6", "space_group": "P-31c", "property": "band gap", "method": {"name": "HSE06, without phonons or spin–orbit coupling", "program": "dft", "known_error": "We have no test on such magnets, and in our tests on four magnetic dioxides of actinides HSE06 missed the measured gap by 0.3 eV on average."}, "notes": ["HSE06's band edges were sought on its k-mesh, at points where the ground state's bands lie at or near their edges, and where its own levels pointed to a narrower gap. So a place that symmetry doesn't fix is usually taken from those bands, and is only rough.", "HSE06 with spin–orbit coupling isn't set up here for magnets.", "Spin–orbit coupling, which is left out, splits a partly filled f shell, and may change this gap markedly.", "Coordinates of k are in the reciprocal axes of the conventional cell.", "The remaining notes are on the crystal's structure and ground state.", "A partly filled 5f shell has several states in r²SCAN, and a calculation can end in one that is up to 0.1 eV per atom above the lowest, with another gap and another ranking of the magnetic orders.", "The ground state's moments on neptunium are the spins alone, without the orbital moments that spin–orbit coupling brings. The real moments on neptunium, and their order, may be quite different, or they may vanish.", "r²SCAN puts the filled 5f levels of neptunium too high and the empty ones too low, so the real gap may be much wider than r²SCAN's, as it was by 1.5 to 2 eV in our tests of three dioxides.", "r²SCAN can choose the wrong magnetic order, or give one to a crystal that really has none."], "caution": "Some of these results are doubtful; see the notes after them.", "values": {"band_gap_eV": 4.2, "gap_type": "indirect, but nearly direct", "valence_top_at": "near k = (0.33, 0.33, 0.33)", "conduction_bottom_at": "A", "least_direct_gap_eV": 4.21, "least_direct_gap_at": "L", "band_gap_with_spin_orbit_eV": null}, "structure": {"cell": {"a": 5.501, "c": 9.553}, "sites": [["Na", "2b", 0, 0, 0], ["Li", "2c", "1/3", "2/3", 0.25], ["Np", "2d", "2/3", "1/3", 0.25], ["F", "12i", 0.0186, 0.3586, 0.134]], "relaxed_in": "r²SCAN", "starting_structure": "a calculated one from the Alexandria database"}, "ground_state": {"method": "r²SCAN", "program": "dft", "energy_above_hull_meV_per_atom": 65, "band_gap_eV": 2.01, "magnetic_order": "antiferromagnetic"}, "notes_on_the_results": {"notes": ["HSE06's state is the lower of two that were found with the d or f orbitals filled differently, by 77 meV per atom."]}, "run_times": {"this_property": ["HSE06 single point with band energies, 2 runs (18 atoms, 48 k-points, bands at 3 k-points, spin-polarised): 2.5 to 3.0 min each on 16 vCPUs (Intel Xeon).", "PBEsol+U single point, 6 runs (18 atoms, 12 k-points, spin-polarised): 8 s to 3.8 min each on 4 vCPUs (Intel Xeon), summing to 10 min.", "PBEsol+U search for the lowest filling of the orbitals (18 atoms, 12 k-points, spin-polarised, light settings): 3.3 min on 4 vCPUs (Intel Xeon).", "Together these used 2.4 vCPU-hours."]}}